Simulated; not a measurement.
{"formula": "Ba3SnTeS4", "space_group": "Cmcm", "property": "orbital make-up of the electronic states", "method": {"name": "r²SCAN+rVV10, with Löwdin's projections of the states", "program": "our DFT code", "known_error": "In our tests on 61 crystals, our DFT code and VASP agreed within 0.05 eV on a centre and 1 point on a share nine times in ten, but another choice of orbitals often changes a share by 10 to 60% of itself, and typically moves a centre by 0.1 eV, or by 0.3 for an early metal's d and 0.7 for a metal's p."}, "notes": ["Our DFT code projects the states on free atoms' orbitals, made orthogonal by Löwdin's method, and our own script averages over energy, so counts and shares are approximate.", "A shell's centre is the mean energy of the middle 80% of its filled states, over all its element's atoms, and its marks are the means around their 10% and 90% points. Its count includes its share of the bonds, so a formally empty shell has one too.", "Energies are from the valence-band top, and states are counted down to −17 eV. A shell may have gaps between its marks, so its centre is a mean and needn't be a level. Weight in a distant band can pull a mark far out, and the centre too.", "The shares of the highest filled and the lowest empty state are means over any states that are degenerate with them. Those within 0.3 eV can differ, since a flatter band nearby can outweigh that state.", "The rest of the states lies in shells that aren't named, such as most elements' outer s, or in no orbital, as between the atoms. Most metals' empty p shells aren't projected on, so their neighbours' counts and shares take in part of that weight.", "The empty d shell of Ba is projected on for the shares, and not for the counts.", "The d shell of Ba is wide enough to take in part of the neighbours' states, so its weight in the filled states can be too high.", "These states are calculated without spin–orbit coupling, which would split Ba 5p, Sn 5p and Te 5p.", "The remaining notes are on the crystal's structure and ground state.", "The gap in r²SCAN+rVV10 is typically 20 to 30% too narrow, by our tests.", "With spin–orbit coupling a gap in r²SCAN+rVV10 is usually too narrow, so it needn't be nearer the real one than the gap without."], "structure": {"cell": {"a": 6.968, "b": 16.442, "c": 9.795}, "sites": [["Ba", "4c", 0, 0.0498, 0.25], ["Ba", "8f", 0, 0.3456, 0.0164], ["Sn", "4c", 0, 0.8162, 0.25], ["Te", "4c", 0, 0.504, 0.25], ["S", "8f", 0, 0.1068, 0.5475], ["S", "8g", 0.2264, 0.2313, 0.25]], "relaxed_in": "r²SCAN+rVV10", "starting_structure": "a calculated one from the Open Quantum Materials Database"}, "values": {"filled_shells": {"Ba 5p": {"electrons_per_atom": 6.0, "centre_eV": -12.55, "lower_mark_eV": -13.1, "upper_mark_eV": -11.8}, "Sn 5s": {"electrons_per_atom": 1.1, "centre_eV": -9.02, "lower_mark_eV": -13.8, "upper_mark_eV": -6.3}, "Sn 5p": {"electrons_per_atom": 2.1, "centre_eV": null, "lower_mark_eV": null, "upper_mark_eV": -3.0}, "Te 5s": {"electrons_per_atom": 1.9, "centre_eV": -8.98, "lower_mark_eV": -9.5, "upper_mark_eV": -8.9}, "Te 5p": {"electrons_per_atom": 5.4, "centre_eV": -0.56, "lower_mark_eV": -1.5, "upper_mark_eV": -0.2}, "S 3p": {"electrons_per_atom": 5.1, "centre_eV": -2.14, "lower_mark_eV": -4.4, "upper_mark_eV": -1.0}}, "shares_within_0.3_eV_of_the_valence_band_top_percent": {"Te 5p": 70, "S 3p": 18, "Ba 5d": 9, "the rest": 3}, "shares_within_0.3_eV_of_the_conduction_band_bottom_percent": {"Sn 5s": 32, "S 3p": 31, "Ba 5d": 22, "Sn 5p": 1, "the rest": 15}, "shares_of_the_highest_filled_state_percent": {"Te 5p": 71, "S 3p": 23, "Ba 5d": 3, "the rest": 3}, "shares_of_the_lowest_empty_state_percent": {"Sn 5s": 34, "Ba 5d": 27, "S 3p": 26, "Sn 5p": 1, "the rest": 12}}, "ground_state": {"method": "r²SCAN+rVV10", "program": "our DFT code", "energy_above_hull_meV_per_atom": 10, "magnetic_order": "none"}, "notes_on_the_results": {"notes": ["Part of Sn 5p lies far down, among the s bands, which pull its lower mark down to −12.8 eV, and can pull its centre too, which comes out at −6.27 eV, so neither is given as a value.", "The highest energy at which Ba 5p holds most of the states is −12.01 eV, with no empty range between that and the next filled states."]}, "run_times": {"this_property": ["Our DFT code, r²SCAN+rVV10 single point with density of states, 2 runs (18 atoms, 48 k-points, 486-point k-mesh for the density of states): 48 to 57 s each on 16 vCPUs (AMD EPYC).", "Of these, the runs added for the analysis of the shells (methods run: r²SCAN+rVV10) used 13 vCPU-minutes.", "Of these, the runs added for the analysis of the band edges (methods run: r²SCAN+rVV10) used 15 vCPU-minutes.", "A calculation may also rest on runs that weren't added for it."]}}